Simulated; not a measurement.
{"formula": "TlMnBr4", "space_group": "P-1", "property": "magnetocrystalline anisotropy and orbital moments", "method": {"name": "r²SCAN with spin–orbit coupling, in the projected form, by second variation", "program": "dft", "known_error": "Our tests hardly cover such a crystal, and so don't give its error. r²SCAN has no unique form for spins that can tilt. On 60 random magnets with small cells, in the DFT code but with older PAW data and coarser k-meshes, the spin–orbit part in its multicollinear form, which we trust less, differed from the projected form's by a median of 21%, and had the other sign for 6. In the projected form, second variation came within 10% of self-consistent runs for 56 of the 58 of those that had both."}, "notes": ["With so heavy an element, second variation can be a third off a self-consistent result.", "None of the insulators with first-row d³ or high-spin d⁵ ions that we set against measurement had a measured anisotropy over 0.3 meV per magnetic atom. Where the calculated one was larger, PBE and r²SCAN have differed by as much as a factor of two or three.", "The anisotropy is for 0 K, and includes the dipolar energy. We haven't tested the orbital moments against measurements.", "An element's sites are numbered as they come in the structure.", "The remaining notes are on the crystal's structure and ground state.", "In our tests on five chlorides and bromides, the gap in r²SCAN with a U was up to 1.5 eV too narrow.", "r²SCAN+U+rVV10 can choose the wrong magnetic order, or give one to a crystal that really has none."], "caution": "Some of these results are doubtful; see the notes after them.", "structure": {"cell": {"a": 3.959, "b": 6.2, "c": 8.161, "alpha": 110.97, "beta": 90.32, "gamma": 102.14}, "sites": [["Tl", "1a", 0, 0, 0], ["Mn", "1f", 0.5, 0, 0.5], ["Br", "2i", 0.1449, 0.2437, 0.4269], ["Br", "2i", 0.3988, 0.7151, 0.1904]], "relaxed_in": "r²SCAN+U+rVV10 (U = 1.7 eV on Mn)", "starting_structure": "a calculated one from the Alexandria database"}, "values": {"anisotropy_constant_MJ_per_m3": 0.47, "anisotropy_energy_meV_per_magnetic_atom": 0.54, "easy_axis": "[1 0.59 −0.16]", "hard_axis": "[0.35 0.83 1]", "direction_is_clear_of_the_known_error": null, "orbital_moments_μB": {"spins along [1 0.59 −0.16]": {"Mn": 0.042, "Br1": 0.011, "Br2": 0.012}, "spins along [1 −0.51 0.10]": {"Mn": 0.026, "Br1": 0.002, "Br2": 0.016}}}, "ground_state": {"method": "r²SCAN+U+rVV10", "program": "dft", "energy_above_hull_meV_per_atom": 120, "magnetic_order": "antiferromagnetic"}, "notes_on_the_results": {"notes": ["In the calculated order, spins are opposed in all of the Mn–Mn pairs at 3.96 Å. The real crystal's pattern can be another.", "These values may be far off, even in sign, since it is an insulator whose Mn has 4 of one spin's d orbitals, and none of the other's, over 80% full.", "Spin–orbit coupling is added to the collinear state by second variation. In r²SCAN the spin moments within atomic spheres are Mn ±3.84, Br1 ±0.08, Br2 ±0.04 μB. This calculation leaves out the U, so its moments and gap differ from the ground state's. Without spin–orbit coupling, and on a rough k-mesh, the gap is about 0.6 eV.", "The easiest direction comes out as [1 0.59 −0.16]. Spins along [1 −0.51 0.10] cost 0.54 meV per magnetic atom more, and along [0.35 0.83 1], the hardest, 1.52. The barrier between the first two is K = 0.47 MJ/m³, to within about 0.01 from the k-points and their smearing.", "In meV per magnetic atom, the energy along [1 −0.51 0.10] less that along [1 0.59 −0.16] is made of +0.51 from spin–orbit coupling in second variation and +0.03 from the dipolar fields between the atoms (without a sample's shape). Half the change in each element's spin–orbit energy is Tl −0.05, Mn +0.01, Br +0.53. That splits what two elements cause together equally between them, and would add up to the first part if second order were exact.", "Orbital moments are means over a site's atoms, projected on orthogonalised (Löwdin) atomic orbitals, in second variation, and positive where parallel to the atom's spin.", "The dipolar part is summed over the spin density of the run without spin–orbit coupling. It leaves out each atom's field on itself, taking an atom to be all the points that lie nearest to it.", "In its projected form, r²SCAN sees the spin density only along the direction that is being tested, so a tilt of the spins away from that direction has no exchange field.", "The finest k-mesh has 384 points, with a smearing of 0.05 eV. The directions are compared by their free energies at that smearing. The PAW data and the cutoff, of 528 eV, are the defaults of the DFT code."]}, "run_times": {"this_property": ["r²SCAN single point (12 atoms, 48 k-points, spin-polarised): 24 s on 4 vCPUs (Intel Xeon).", "NumPy and SciPy, dipolar sum over the spin density: 8 s on 4 vCPUs (Intel Xeon).", "r²SCAN single point with force-theorem magnetic anisotropy, continued from the converged state (12 atoms, 48 k-points, 384-point k-mesh for the non-self-consistent bands, spin-polarised): 4.9 min on 4 vCPUs (Intel Xeon).", "Together these used 22 vCPU-minutes."]}}